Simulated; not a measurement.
{"formula": "LaFe4Sb12", "space_group": "Im-3", "property": "relaxed structure and ground state", "method": {"name": "r²SCAN", "program": "dft", "spin_orbit_shift_from": {"band gap": "r²SCAN+SOC", "formation energy": "r²SCAN+SOC"}, "in_general": "The crystal is relaxed with density functional theory in a plane-wave PAW code, using r²SCAN, a meta-GGA functional, with spin. DFT starts from a learned potential's guess (PET-MAD or PET-OMat) where that lies near the starting structure, and from the starting structure too where the guess goes far. A few collinear magnetic orders are tried wherever a moment survives, and the relaxation keeps the starting symmetry unless such an order lowers it. All this is at 0 K, for perfectly ordered crystals, without zero-point energy, spin–orbit coupling, a Hubbard U or long-range dispersion forces.", "caveats": ["In our tests r²SCAN made most magnetic metals' net moments too large, a few by over half. A weak moment can be several times too large, and even a large one may not be real.", "r²SCAN puts the magnetic metals Cr, Fe and Co too low in energy beside many of their compounds, so one that has been made can seem unstable, most of all where that element is among its competing phases. In our tests, the formation energies of CoSb, Co₂P, Zr₂Co, HfCo₂, FeGe, FeSi and Cr₃Si lay about 0.1 to 0.2 eV per atom above measured ones, but those of Pt's alloys with Cr or Fe (CrPt₃, FePt, FePt₃ and Fe₃Pt) lay about as far below."]}, "notes": ["r²SCAN puts the magnetic metals Cr, Fe and Co too low in energy beside many of their compounds, so one that has been made can seem unstable, most of all where that element is among its competing phases. In our tests, the formation energies of CoSb, Co₂P, Zr₂Co, HfCo₂, FeGe, FeSi and Cr₃Si lay about 0.1 to 0.2 eV per atom above measured ones, but those of Pt's alloys with Cr or Fe (CrPt₃, FePt, FePt₃ and Fe₃Pt) lay about as far below.", "In our tests r²SCAN made most magnetic metals' net moments too large, a few by over half. A weak moment can be several times too large, and even a large one may not be real."], "values": {"volume_Å3_per_atom": 22.7, "density_g_per_cm3": 7.84, "formation_energy_eV_per_atom": -0.139, "cohesive_energy_eV_per_atom": 3.26, "band_gap_eV": 0.0, "formation_energy_with_spin_orbit_eV_per_atom": -0.136, "band_gap_with_spin_orbit_eV": 0.0, "magnetic_order": "antiferromagnetic", "net_spin_moment_μB_per_formula_unit": 0.0, "largest_atomic_spin_moment_μB": 1.13}, "structure": {"cell": {"a": 9.173}, "sites": [["La", "2a", 0, 0, 0], ["Fe", "8c", 0.25, 0.25, 0.25], ["Sb", "24g", 0, 0.1614, 0.3364]], "relaxed_in": "r²SCAN", "starting_structure": "a calculated one from the Materials Project", "before_relaxation": {"space_group": "Im-3", "cell": {"a": 9.139}, "sites": [["La", "2a", 0, 0, 0], ["Fe", "8c", 0.25, 0.25, 0.25], ["Sb", "24g", 0, 0.1626, 0.3357]]}}, "notes_on_the_results": {"notes": ["Relaxed LaFe₄Sb₁₂: space group Im-3, 17 atoms in the primitive cell, 22.70 Å³ per atom, 7.84 g/cm³", "Neighbours: La has 12 Sb at 3.42 Å [distorted icosahedron]. Fe has 6 Sb at 2.56 Å [octahedron, angles 85 to 95°]. Sb has 2 Fe at 2.56 Å (127° apart), 2 Sb at 2.96 and 3.00 Å and 1 La at 3.42 Å. The shortest La–Fe distance is 3.97 Å.", "Formation energy: −0.139 eV per atom, from double hcp La (space group P6_3/mmc), ferromagnetic bcc Fe (space group Im-3m) and rhombohedral Sb (space group R-3m).", "Magnetism: antiferromagnetic, with no net moment. Spins are opposed in all of the Fe–Fe pairs at 4.59 Å and in none at 6.49 Å. The spins form alternating (111) layers, 2.6 Å apart. The moments within atomic spheres, whose radii are about 0.4 of each atom's shortest bond and so grow with it, are Fe ±1.13 μB.", "This is the lowest state found from 11 collinear starts. On the structure relaxed from parallel spins, rougher runs with fewer k-points give the states these energies in meV per Fe, by the share of Fe–Fe pairs that are opposed: this order (all at 4.57 Å), −12.7; 1/3 at 4.57 Å (0.9 μB on Fe), −5.5; half at 4.57 Å (0.8 μB on Fe), −5.2; parallel (0.5 μB on Fe), 0. With each relaxed and with the full k-points, this state lies 16.5 meV per Fe below parallel spins. The list leaves out further states, from +2.6 up.", "Band gap (r²SCAN): none, so it is a metal. The density of states at the Fermi level, averaged over about 0.1 eV, is 0.23 per eV per atom.", "In r²SCAN it is a metal with spin–orbit coupling and without it. The coupling raises the density of states at the Fermi level by 0.01 per eV per atom, to 0.24.", "Spin moments in μB with the coupling (and without it, on the same k-mesh), given without their signs, and started from the ground state's own along c: Fe 1.14 (1.14). Orbital moments aren't counted.", "In r²SCAN the coupling raises the formation energy by 0.003 eV per atom, to −0.136."]}, "run_times": {"this_calculation": ["r²SCAN single point, 6 runs (17 atoms): from 12 s (5×5×5 k-mesh, light settings) to 23 s (108 k-points, spin-polarised, light settings) on 4 vCPUs (AMD EPYC), summing to 1.7 min.", "r²SCAN single point, 11 runs (spin-polarised): from 9 s (17 atoms, 5×5×5 k-mesh, light settings) to 28 s (34 atoms, 128 k-points) on 16 vCPUs (AMD EPYC), summing to 3.6 min.", "r²SCAN relaxation, 4 runs (spin-polarised): from 12 s (17 atoms, 5×5×5 k-mesh, 4 steps) to 45 s (34 atoms, 54 k-points, 6 steps) on 16 vCPUs (AMD EPYC), summing to 89 s.", "r²SCAN single point (17 atoms, 5×5×5 k-mesh, spin-polarised, light settings): 31 s on 16 vCPUs (AMD EPYC).", "r²SCAN single point with band energies (34 atoms, 128 k-points, bands at 32 k-points, spin-polarised): 65 s on 16 vCPUs (AMD EPYC).", "r²SCAN single point with density of states (34 atoms, 32 k-points, 256-point k-mesh for the density of states, spin-polarised): 29 s on 16 vCPUs (AMD EPYC).", "r²SCAN+SOC single point with density of states (34 atoms, 32 k-points, 256-point k-mesh for the density of states): 48 min on 16 vCPUs (AMD EPYC).", "Together these used 15 vCPU-hours."]}}